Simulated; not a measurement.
{"formula": "TiNbSe4", "space_group": "P2/m", "property": "one free layer's structure and bands, and the energy to peel it off the crystal", "method": {"name": "r²SCAN+rVV10", "program": "dft", "known_error": "In our tests its exfoliation energies lay within the wide scatter of measurements for three crystals and 35% under the one measurement for a fourth, and of gapless layers only graphene has been compared, whose work function it put 0.3 eV too low."}, "notes": ["The layer's values leave out spin–orbit coupling.", "The shortest contact between the crystal's layers is Se–Se.", "The layer was relaxed with about 14 Å of vacuum between its images, keeping its symmetry, and wasn't tested for distortions or unstable vibrations. Its cell is converged to about 0.3% by its stress, with any steps made between relaxations in fixed cells.", "The space group and the ground state are the bulk crystal's, as are the sizes of the errors in the later notes, though their warnings about the method hold for the layer too."], "caution": "Some of these results are doubtful; see the notes after them.", "structure": {"free_layer": {"layer_group_in_its_standard_setting": "p2/m11", "cell": {"a": 3.506, "b": 6.088, "gamma": 90.0}, "columns": ["element", "x", "y", "height_Å"], "atoms": [["Ti", 0.0, 0.0, 0.0], ["Nb", 0.5, 0.5, 0.0], ["Se", 0.0, 0.3281, -1.605], ["Se", 0.5, 0.8373, -1.571], ["Se", 0.5, 0.1627, 1.571], ["Se", 0.0, 0.6719, 1.605]], "relaxed_in": "r²SCAN+rVV10"}, "bulk_crystal": {"cell": {"a": 6.088, "b": 3.506, "c": 6.672, "beta": 107.39}, "sites": [["Ti", "1a", 0, 0, 0], ["Nb", "1e", 0.5, 0.5, 0], ["Se", "2m", 0.2456, 0, 0.748], ["Se", "2n", 0.2438, 0.5, 0.2472]], "relaxed_in": "r²SCAN+rVV10", "starting_structure": "a calculated one from the Alexandria database"}}, "values": {"exfoliation_energy_meV_per_Å2": 20.8, "exfoliation_energy_meV_per_atom": 74, "exfoliation_energy_from_a_better_stacking_meV_per_Å2": 23.4, "layer_band_gap_eV": 0.0, "layer_states_at_fermi_level_per_eV_per_atom": 0.41, "layer_work_function_eV": 5.2, "layer_magnetic_order": "none", "layer_thickness_between_outermost_nuclei_Å": 3.21, "layer_strain_when_freed_percent": 0.0, "layer_spacing_in_the_crystal_Å": 6.37, "shortest_contact_between_layers_Å": 3.74}, "ground_state": {"method": "r²SCAN+rVV10", "program": "dft", "energy_above_hull_meV_per_atom": 37, "magnetic_order": "none"}, "notes_on_the_results": {"notes": ["By an estimate from runs of rigid layers, the crystal would gain 2.5 meV/Å² by sliding its layers to another stacking.", "The remaining notes are on the crystal's structure and ground state.", "Another structure of this formula, one built by analogy in space group C2/m, lies 9 meV per atom below the crystal."]}, "run_times": {"this_property": ["r²SCAN+rVV10 single point, 11 runs (6 atoms): from 12 s to 34 s (both of those: 1,584 k-points) on 16 vCPUs, summing to 3.6 min.", "r²SCAN+rVV10 single point, 2 runs (6 atoms, 144 k-points, cell with vacuum): 20 to 29 s each on 4 vCPUs.", "r²SCAN+rVV10 relaxation in a fixed cell, 3 runs (6 atoms, 144 k-points, cell with vacuum, 4 steps): 7 to 10 s each on 16 vCPUs (AMD EPYC), summing to 25 s.", "r²SCAN+rVV10 single point with band energies (6 atoms, 144 k-points, bands at 182 k-points, cell with vacuum): 36 s on 16 vCPUs (Intel Xeon).", "Together these used 78 vCPU-minutes."]}}